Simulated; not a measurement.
{"formula": "ZnBeSe2", "space_group": "P-4m2", "property": "effective masses", "method": {"name": "r²SCAN without spin–orbit coupling or phonons, as the bare bands' conductivity masses, averaged over each edge's carriers at 300 K", "program": "The DFT code and BoltzTraP2 26.3.1", "known_error": "In our tests against HSE06 with spin–orbit coupling, r²SCAN's mean masses were 8% off for the electrons of 12 semiconductors and 13% off for the holes of nine, which were mostly too light."}, "notes": ["A carrier's mass is the harmonic mean over directions.", "The distance to the next band is the least at one k-point, among the states within 0.1 eV of the edge.", "Spin–orbit coupling splits a degenerate valence top, and can make the holes' density-of-states mass lighter.", "The remaining notes are on the crystal's structure and ground state.", "The gap in r²SCAN is typically 20 to 30% too narrow, by our tests."], "values": {"electron_mass_mₑ": 0.26, "electron_masses_by_direction_mₑ": {"in the ab plane": 0.2, "along c": 0.59}, "electron_density_of_states_mass_mₑ": 0.27, "effective_density_of_conduction_states_at_300_K_per_cm3": 3.5e+18, "conduction_bottom_at": "Γ", "distance_to_the_next_conduction_band_eV": 0.14, "hole_mass_mₑ": 0.55, "hole_masses_by_direction_mₑ": {"in the ab plane": 0.51, "along c": 0.65}, "hole_density_of_states_mass_mₑ": 1.2, "effective_density_of_valence_states_at_300_K_per_cm3": 3.4e+19, "valence_top_at": "Γ", "distance_to_the_next_valence_band_eV": 0.0}, "structure": {"cell": {"a": 3.812, "c": 5.469}, "sites": [["Zn", "1a", 0, 0, 0], ["Be", "1c", 0.5, 0.5, 0.5], ["Se", "2g", 0, 0.5, 0.275]], "relaxed_in": "r²SCAN", "starting_structure": "a calculated one from the Open Quantum Materials Database"}, "ground_state": {"method": "r²SCAN", "program": "dft", "energy_above_hull_meV_per_atom": 27, "magnetic_order": "none"}, "notes_on_the_results": {"notes": ["Two bands meet at the valence top."]}, "run_times": {"this_property": ["r²SCAN single point with band energies, 6 runs (4 atoms, 108 k-points): from 6 s (bands at 75 k-points) to 14 s (bands at 252 k-points) on 4 vCPUs (AMD EPYC), summing to 67 s.", "BoltzTraP2, band interpolation and Boltzmann transport (4 atoms, 6 bands, 749 irreducible k-points): 38 s on 4 vCPUs (Intel Xeon).", "Together these used 7.0 vCPU-minutes."]}}